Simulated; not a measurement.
{"what": "Modifying a surface, as before an etch: added HF, on bare Ge(100), with buckled dimers (p(2×2))", "coverage": "2 HF molecules in the cell, which is 1.6 per nm², or 1/4 for each (1×1) cell of the unreconstructed face", "series": "The coverage changes, through 1, 2, 4, 6 and 8 in the cell.", "method": "Plane-wave PAW DFT in our DFT code, with a smooth cutoff centred on 570 eV, a Γ-centred 3×3 mesh, a dipole correction, and Gaussian smearing of 0.02 eV, extrapolated to zero. Slabs and gases were relaxed in r²SCAN+rVV10. RPBE, rev-vdW-DF2 and HSE06 are single points on the r²SCAN+rVV10 structures and lattice, and of those only rev-vdW-DF2 has dispersion. The cell keeps the untreated lattice, so a modified layer can be strained. Energies have no zero-point, thermal or spin–orbit terms, and none is a barrier. Each slab's energy had a search for lower electronic states, spin-polarised ones included (a lighter one in HSE06). Each gas is the lowest of a few shapes, in each functional's own lowest spin, which needn't be the measured ground state.", "starting_surface": "Ge₅₆H₁₆, over 128.0 Å². The slab was cut from the bulk crystal, with 7 atomic layers and an H-capped back. The lowest 2 layers and their H are held. The p(2×2) buckling stands in for the real face's closely related c(4×2).", "search": "Basin hopping with short anneals, on the learned potentials PET-MAD-XS and PET-MAD-S (1.6), which have no spin, tried 5,305 structures, with the added atoms on the surface, in its bonds and beneath it. The lowest structures on like materials and with other added elements were also tried here, first on a learned potential. The surface's own atoms could move, but none was added or lost. A structure didn't count if a molecule had come off (but for a hydride that hydrogen bonds hold), if two like added atoms had bonded, if one lay among the held atoms, or if it stood over 6 Å above the starting top. DFT calculated 16 of them and relaxed 14, with PET-MAD-S choosing the optimiser's steps. The lowest in this cell needn't be the real surface's form, nor one that it can reach.", "known_errors": "This kind's check against measurements passed for structures, and missed for energies and levels. In r²SCAN+rVV10, 25 bond lengths of adatoms on metals, Si and Ge were off by a mean 1.3% (0.03 Å), and the commonest site was right in all 30 layers, though for I on Ni(100) the lowest structure was a rebuilt one, and not the measured overlayer. It overbound H, O, Cl and I on metals by a mean 12% of the bond to the free atom (0.41 eV in 14 cases, against a mark of 8%), and by 28% in the four with a halogen. On those 14, rev-vdW-DF2 erred by 12% and RPBE by 5%. They take the lowest calculated coverage, which can be below the measured one. In r²SCAN+rVV10, eight changes of a work function, ionisation energy or electron affinity were off by a mean 38% (0.51 eV, against a mark of 25%), and 11 of 12 measured signs were right. The largest error was 87% (2.6 eV), for O on diamond, where the search found a rebuilt layer that the real surface needn't have. No binding energy was checked on a semiconductor. Against nine measured enthalpies of reactions among main-group gases, the bare electronic energies were off by a mean 2% (0.16 eV) in r²SCAN+rVV10, 8% in RPBE, 5% in rev-vdW-DF2 and 2% in HSE06. Against four of tungsten's fluorides, which also lack spin–orbit coupling, r²SCAN+rVV10 overbound by a mean 7% (0.9 eV). Removal energies haven't been checked against measurements, and aren't etch rates. They can jump by several eV between coverages, with how well the hole heals. Of about 1,600 whose remaining atoms another calculation also reached, a fifth were over 10% lower with the rest in its lowest known form. RPBE's removal energies can be far below the others'. In one test each on Si, TiN and HfO₂, relaxing the slabs in RPBE at its own volume raised them by 1, 5 and 19% (up to 0.65 eV), which closed under a fifth of that difference. A second search, twice as hard and from another seed, ended over 0.05 eV a cell above or below the first in 3 of 78 plain overlayers, and in 33 of 76 rebuilt layers. Those 33 differed by a median 3% of the mean reaction energy (0.04 eV), and four by over 10%. On the same structures and one k-point, VASP differed from our DFT code by a mean 0.7% in both 173 reaction energies (0.01 eV) and 100 removal energies (0.03 eV).", "lowest_structure_in_r²SCAN+rVV10": "The added atoms lie on the surface, and break none of its back bonds. Still whole: 0 of the 2 HF.", "reaction_energies_eV (negative is downhill)": [{"reaction": "HF(g) → HF(surface, split or whole)", "mean_from_the_starting_surface": {"r²SCAN+rVV10": -1.67, "RPBE": -1.06, "rev-vdW-DF2": -1.27, "HSE06": -1.46}, "methods_on_its_sign": "they agree", "mean_from_1_to_2_in_the_cell": {"r²SCAN+rVV10": -1.69, "RPBE": -1.06, "rev-vdW-DF2": -1.27, "HSE06": -1.48}}], "taking_off_an_atom": {"about": "The energy to take one atom of the surface into the gas, alone or with ligands from within 5 Å. PET-MAD-S ranked up to 12 unlike atoms that have enough within that reach, mostly with only their own and the nearest others, and DFT relaxed what the easiest of those left behind. That had no further search, so each value is an upper bound on its reaction's energy in this cell. A lone atom was taken from a modified site. Bonds and moves are net changes, since a like atom can drop into the hole. Only these products were tried.", "from_this_surface": [{"leaves_as": "GeF(g)", "its_unpaired_electrons_in_r²SCAN+rVV10": 1, "energy_eV": {"r²SCAN+rVV10": 4.57, "RPBE": 3.33, "rev-vdW-DF2": 3.78, "HSE06": 4.34}, "methods_on_the_sign": "they agree", "bonds_cut": {"Ge–Ge": 3, "Ge–F": 1}, "its_ligands": "It had none of its 1 ligand, and took 1 from other atoms.", "atoms_tried": 5, "largest_move_of_the_rest_Å": 0.65, "doubts": ["Some of these results are doubtful; see the notes after them."], "notes_on_the_results": {"doubts": ["It has little or no gap in r²SCAN+rVV10, and the mesh was chosen for a slab with one.", "In HSE06 the program warned of: unconfirmed state."]}}, {"leaves_as": "GeF₂(g)", "its_unpaired_electrons_in_r²SCAN+rVV10": 0, "energy_eV": {"r²SCAN+rVV10": 3.44, "RPBE": 2.1, "rev-vdW-DF2": 2.54, "HSE06": 3.14}, "methods_on_the_sign": "they agree", "bonds_cut": {"Ge–Ge": 3, "Ge–H": 1, "Ge–F": 2}, "net_bonds_gained_by_the_rest": {"Ge–H": 1}, "its_ligands": "It had none of its 2 ligands, and took 2 from other atoms.", "atoms_tried": 1, "largest_move_of_the_rest_Å": 2.04, "with_the_rest_in_its_lowest_known_form": {"about": "Another calculation reached a lower structure of the remaining atoms, by taking GeH₂ off the surface with added H (4 in the cell), in another structure of that surface. Getting there from this one may take several hops, which weren't calculated.", "energy_eV": {"r²SCAN+rVV10": 3.33, "RPBE": 2.01, "rev-vdW-DF2": 2.44, "HSE06": 3.05}}}], "from_the_starting_surface": [{"leaves_as": "Ge(g)", "its_unpaired_electrons_in_r²SCAN+rVV10": 2, "energy_eV": {"r²SCAN+rVV10": 5.17, "RPBE": 4.04, "rev-vdW-DF2": 4.58, "HSE06": 4.93}, "methods_on_the_sign": "they agree", "bonds_cut": {"Ge–Ge": 3}, "atoms_tried": 4, "largest_move_of_the_rest_Å": 0.74}]}, "the_modified_layer": {"about": "All in r²SCAN+rVV10, as means over each group. For the surface's own atoms, two numbers are the values before and after the modification. Bonds are judged by distance. A back bond joins two of the starting surface's atoms, other than H and terminal groups, and counts as broken once it's 25% longer or another atom has gone into it. ICOHP (more negative for a stronger covalent bond, and not a bond energy) and the bond order ICOBI come from our DFT code's own, still provisional projection, and compare only between bonds of the same elements. Bader's charges are left out where their basins are in doubt. Löwdin's depend on the projection, and show only trends.", "added_atoms": [{"atoms": "2 F, bonded to 1 Ge", "height_over_those_Å": 1.64, "Bader_charge_e": -0.72, "Löwdin_charge_e": -0.48, "F–Ge": {"length_Å": 1.756, "ICOHP_eV": -6.74, "ICOBI": 0.66}}, {"atoms": "2 H, bonded to 1 Ge", "height_over_those_Å": 1.47, "Bader_charge_e": -0.28, "Löwdin_charge_e": 0.01, "H–Ge": {"length_Å": 1.534, "ICOHP_eV": -6.08, "ICOBI": 0.93}}], "lowest_and_highest_added_atom_over_the_starting_top_Å": [1.05, 1.17], "mean_distance_to_the_nearest_like_added_atom_Å": {"H": 5.34, "F": 5.41}, "the_surface's_atoms": [{"atoms": "2 Ge, bonded to 1 F of the added atoms", "rise_Å": -0.47, "Bader_charge_e": [0.1, 0.68], "change_of_Löwdin_charge_e": 0.69, "back_bonds_an_atom": {"before": 3.0, "kept": 3.0}, "kept_back_bonds": {"to": "Ge", "length_Å": [2.528, 2.473], "ICOHP_eV": [-4.59, -5.09], "ICOBI": [0.875, 0.85]}}, {"atoms": "2 Ge, bonded to 1 H of the added atoms", "rise_Å": 0.41, "Bader_charge_e": [0.03, 0.31], "change_of_Löwdin_charge_e": -0.12, "back_bonds_an_atom": {"before": 3.0, "kept": 3.0}, "kept_back_bonds": {"to": "Ge", "length_Å": [2.471, 2.465], "ICOHP_eV": [-5.13, -5.08], "ICOBI": [0.932, 0.88]}}], "broken_back_bonds_in_the_cell": 0}, "levels_eV": {"about": "The edges are the highest filled and lowest empty levels on the mesh, from the vacuum over the top face. The whole slab's are often states of its untreated back. They are a thin slab's, which may be surface states, and aren't the bulk's ionisation energy or electron affinity.", "edges": {"r²SCAN+rVV10": {"before": {"whole_slab": [-4.97, -4.65]}, "after": {"whole_slab": [-5.56, -4.81]}}, "HSE06": {"before": {"whole_slab": [-5.07, -4.41]}, "after": {"whole_slab": [-5.72, -4.61]}}}, "rise_of_the_vacuum_level_over_the_held_atoms'_potential": {"r²SCAN+rVV10": 0.53, "RPBE": 0.56, "rev-vdW-DF2": 0.58, "HSE06": 0.59}}, "other_structures": {"others_that_r²SCAN+rVV10_relaxed_to_within_0.01_to_0.2_eV_a_cell": 2}, "structure": {"about": "Relaxed in r²SCAN+rVV10, in Cartesian Å, and without its 48 deepest atoms.", "cell": [[11.313, 0.0, 0.0], [0.0, 11.313, 0.0], [0.0, 0.0, 29.0]], "added": ["F 2.98 2.70 12.84", "F 2.68 8.61 12.84", "H 5.49 0.16 12.72", "H 0.16 11.16 12.72"], "others": ["Ge 8.06 3.21 11.69", "Ge 8.91 8.10 11.69", "Ge 0.45 10.81 11.26", "Ge 5.20 0.51 11.26", "Ge 3.41 2.24 11.20", "Ge 2.25 9.07 11.20", "Ge 10.53 6.35 10.88", "Ge 6.44 4.97 10.88", "Ge 9.74 4.19 10.08", "Ge 7.24 7.13 10.08", "Ge 7.06 1.56 10.06", "Ge 9.91 9.75 10.06", "Ge 4.31 4.19 10.00", "Ge 1.35 7.12 10.00", "Ge 1.46 1.33 10.00", "Ge 4.19 9.98 10.00", "Ge 8.49 11.31 8.75", "Ge 5.67 8.48 8.71", "Ge 11.30 2.83 8.71", "Ge 2.83 5.66 8.67", "Ge 8.49 5.66 8.49", "Ge 5.68 2.80 8.46", "Ge 11.29 8.51 8.46", "Ge 2.83 0.00 8.46"]}, "run_times": ["r²SCAN+rVV10 relaxation of the starting surface in our DFT code, with other functionals' single points (72 atoms): 644 s on 16 vCPUs (AMD EPYC).", "r²SCAN+rVV10 relaxations of a gas in our DFT code, with other functionals' single points, 4 runs (1 to 3 atoms): 365 to 1,851 s each on 8 vCPUs (AMD EPYC).", "r²SCAN+rVV10 relaxations with the treatment undone, in our DFT code (72 atoms): 192 s on 16 vCPUs (Intel Xeon).", "r²SCAN+rVV10 relaxations of the surfaces that products leave behind, in our DFT code, with other functionals' single points, 3 runs (71 to 74 atoms): 2,861 to 5,739 s each on 16 vCPUs (AMD EPYC, Intel Xeon).", "HSE06 single points in our DFT code, from r²SCAN+rVV10's states, 2 runs (71 to 76 atoms): 106 to 132 s each on one H200.", "basin hopping on the learned potentials PET-MAD-XS and PET-MAD-S (1.6), 2 runs (76 atoms): 620 to 895 s each on 16 vCPUs (AMD EPYC).", "r²SCAN+rVV10 relaxations of a coverage's candidates in our DFT code, with other functionals' single points (76 atoms): 11,733 s on 16 vCPUs (AMD EPYC).", "relaxations with a learned potential, and not DFT, 2 runs (76 atoms): 1 s each on one shared H100.", "HSE06 single points in our DFT code, from r²SCAN+rVV10's states (74 atoms): 73 s on one H100."]}